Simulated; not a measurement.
{"formula": "Al2SiO4(OH)2", "space_group": "Pnma", "property": "the elastic constants, and the bulk, shear and Young's moduli", "method": {"name": "small strains, starting from the crystal as relaxed in revTPSS", "program": "VASP 6.6.1", "run_in": "revTPSS", "as_run": ["VASP strained the relaxed crystal, in revTPSS."], "in_general": "The cell is strained slightly along each independent direction, its atoms are relaxed, and the elastic constants are read from the stresses, in the ground state's own method and magnetic order. The moduli are Hill's means for a dense polycrystal at 0 K. They say how a perfect crystal gives at first, and nothing of when it yields or breaks. Our DFT code, VASP or ABINIT gives the forces and stresses, and our own scripts fit the constants to them. Outside our DFT code they also relax the atoms, and they correct VASP's stress for its cutoff.", "caveats": ["The real crystal has each H in one of two places at random. This is an ordered model of it."]}, "notes": ["VASP strained the relaxed crystal, in revTPSS."], "structure": {"cell": {"a": 8.989, "b": 8.561, "c": 4.688}, "sites": [["Al", "8d", 0.13, 0.0807, 0.0959], ["H", "8d", 0.2203, 0.1353, 0.5555], ["Si", "4c", 0.4392, 0.25, 0.8983], ["O", "4c", 0.0295, 0.25, 0.2943], ["O", "4c", 0.2538, 0.25, 0.9308], ["O", "8d", 0.0071, 0.5945, 0.2133], ["O", "8d", 0.2483, 0.563, 0.908]], "relaxed_in": "revTPSS", "starting_structure": "a calculated one from the Open Quantum Materials Database"}, "values": {"bulk_modulus_in_GPa": 155, "shear_modulus_in_GPa": 105, "Young's_modulus_in_GPa": 257}, "notes_on_the_results": {"notes": ["Elastic constants in GPa (atoms relaxed under strains of about 1%, x along a and y in the plane of a and b): C₁₁ = 335, C₁₂ = 81.1, C₁₃ = 115, C₂₂ = 272, C₂₃ = 70.4, C₃₃ = 273, C₄₄ = 110, C₅₅ = 118, C₆₆ = 96.0.", "A polycrystal, by Hill's mean: bulk modulus 155 GPa, shear modulus 105 GPa, Young's modulus 257 GPa, Poisson's ratio 0.22."]}, "run_times": {"this_calculation": ["The learned potential PET-OMat, finite-difference Hessian to precondition DFT's relaxation, 7 runs (44 atoms): 14 to 19 s each on 4 vCPUs, summing to 2.0 min.", "VASP, revTPSS relaxation in a fixed cell for the elastic constants, 7 runs (44 atoms, 54 k-points): from 7.3 min (2 steps) to 56 min (5 steps) on 16 vCPUs (AMD EPYC), summing to 2.8 h.", "Together these used 45 vCPU-hours."]}}